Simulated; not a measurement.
{"material": "amorphous SiO₂/largely crystalline HfO₂ with an oxide layer of 75% Be and 25% Ca", "family": "dipole layers between amorphous silica and largely crystalline hafnia", "design": {"dopant": "Be", "codopant": "Ca", "share": 25}, "added_cations_1e14_per_cm2": {"Be": 5.44, "Ca": 1.81}, "method": "Learned potentials made this structure. NEP89 quenched the two films, and PET-MAD relaxed them, and then, with every mass set to 25 u, melted the middle of the stack at 5000 K, held it at 3200 K for 4.5 ps, cooled it to 1400 K in 9 ps and then to 100 K, and relaxed it. r²SCAN at 500 eV (PAW, Γ point, dipole correction) then relaxed it for up to 12 steps, towards 0.12 eV/Å. Atoms tagged 0 stayed where the potentials put them, and those tagged 2 moved as one body. The undoped stacks' and crystalline oxides' values were calculated beforehand in the DFT code, with the same PAW files. A threshold shift is the vacuum step of a blank, which is the same stack with a layer of HfO₂, less this stack's.", "check_against_measurements": "This method missed its check: for six elements, differences between mean shifts were 0.32 V off, where 0.25 was allowed and predicting no change gives 0.44. That supports a large change's direction, and not its size. The other quantities are unchecked. No measured shift was compared for Be. No measured shift was compared for Ca.", "limits": "There is no silicon channel, gate metal or fixed charge, and the layer was put at the interface by hand. The potentials have no explicit long-range electrostatics. PET-MAD's energies favour large dipoles more than r²SCAN's do, so it probably exaggerates differences between layers. The slab's free faces can set its gap. The melt's height is fixed by an assumed volume for each oxide, which the added thickness mostly repeats.", "note": "This is one small glass. Its step scatters from glass to glass by 0.6 to 1.2 V, depending on the layer, so only the mean of many is a prediction. A state's shares are as the DFT code divides it among the atoms, and another division would give other shares.", "zero_of_the_shifts": "The blank only adds HfO₂ to HfO₂, which should shift nothing, yet its vacuum step lies 0.26 ± 0.05 V from that of the stack with no layer, for an unknown cause. So the zero of these shifts is unsure by about that much, and those from the blank were mostly more negative than the measured ones. This layer's mean shift is negative from the blank and positive from the stack with no layer, so the calculation doesn't show which way it moves a threshold.", "threshold_shift_of_all_cells_V": {"mean": -0.222, "standard_error": 0.069, "cells": 128, "mean_from_the_stack_with_no_layer": 0.042}, "r2SCAN": {"vacuum_step_hafnia_less_silica_eV": -0.967, "slab_gap_eV": 4.556, "highest_filled_state_shares": {"O": 0.95, "Si": 0.0, "Hf": 0.05, "Be": 0.0, "Ca": 0.0}, "lowest_empty_state_shares": {"O": 0.4, "Si": 0.0, "Hf": 0.6, "Be": 0.0, "Ca": 0.0}, "threshold_shift_V": -0.309, "largest_force_left_eV_per_angstrom": 0.111, "dopants": {"Be": {"effective_coordination_number": 3.08, "oxygen_bond_angstrom": 1.571, "share_of_its_oxygens_on_Si": 0.36, "share_of_its_oxygens_on_Hf": 0.64}, "Ca": {"effective_coordination_number": 4.42, "oxygen_bond_angstrom": 2.359, "share_of_its_oxygens_on_Si": 0.7, "share_of_its_oxygens_on_Hf": 0.4}}, "Si_O_Si_bridges": 43, "oxygens_on_one_Si": 10, "O_O_bonds": 0}, "structure_from_the_learned_potentials": {"cell_angstrom": [10.5, 10.5, 28.0], "elements": "O O O O O O Si O Si Si Si O O O O O Si Si Si O O O O O O Si Si Si O O O Si O O O O Si O O O O Si O O O O Si Si O O Si Si O O Si O O O O O Si Si Si Si O O O Si O O O Si O O Hf O O Hf Hf Hf O O O Hf O O O O Hf O O O Hf O O Hf O O O O Hf O Hf O O Hf O O O O O O Hf Hf Hf O Hf Hf O O O Hf Hf O Hf O O O Hf O Hf O O O O O O O O Hf Hf O O Hf Be O Ca Be O Be O Ca O Be O Be Be O O O", "tags": "0100011001001011101011011001110111101000011011110111000011000001101010102222111211211221221221212221112212222111221111111222111212112121212222111111111111111111", "positions_angstrom": [[2.609, 7.785, 8.33], [3.973, 5.717, 14.796], [5.663, 5.964, 8.547], [4.306, 8.141, 6.382], [8.296, 1.01, 6.218], [4.671, 0.452, 13.06], [9.236, 0.69, 12.245], [8.242, 5.737, 7.542], [5.286, 4.387, 8.481], [3.056, 7.965, 12.551], [10.488, 8.053, 6.496], [6.395, 3.799, 7.471], [0.163, 0.606, 13.052], [2.153, 3.563, 5.762], [5.302, 3.865, 10.015], [1.393, 9.791, 9.418], [2.726, 2.34, 9.929], [8.825, 5.439, 6.056], [1.871, 8.292, 9.723], [3.838, 4.085, 7.819], [3.811, 1.624, 8.884], [6.56, 6.19, 14.357], [0.274, 1.742, 6.052], [7.561, 4.345, 11.329], [5.526, 0.634, 10.582], [6.728, 1.001, 6.549], [0.624, 3.317, 6.296], [3.343, 0.21, 13.965], [8.266, 7.077, 9.556], [9.688, 0.269, 10.746], [6.477, 1.127, 8.177], [5.144, 0.654, 9.011], [4.56, 7.588, 13.056], [9.907, 3.275, 10.396], [3.392, 2.024, 11.375], [6.797, 8.0, 7.566], [0.5, 3.993, 9.462], [1.538, 8.068, 5.978], [9.853, 0.628, 8.246], [2.889, 5.972, 6.307], [6.051, 10.086, 6.125], [5.096, 6.153, 13.676], [1.288, 1.656, 9.711], [4.785, 4.361, 5.402], [0.315, 1.093, 15.592], [2.104, 3.868, 9.967], [0.77, 1.645, 14.171], [0.272, 0.439, 9.548], [9.567, 6.902, 5.758], [0.025, 5.537, 9.461], [4.85, 1.443, 11.811], [9.915, 6.996, 9.421], [9.976, 4.324, 5.726], [4.895, 9.647, 8.446], [7.15, 6.618, 8.359], [6.222, 2.207, 5.565], [3.824, 0.04, 15.459], [2.974, 8.222, 10.926], [7.487, 4.775, 5.293], [0.604, 3.731, 7.85], [3.409, 4.463, 6.285], [5.507, 8.925, 7.128], [6.265, 3.812, 5.851], [6.009, 4.088, 11.505], [5.139, 5.161, 12.37], [0.049, 7.833, 8.148], [8.554, 2.157, 12.498], [2.859, 7.511, 6.746], [0.437, 7.74, 10.51], [9.984, 9.557, 6.147], [5.778, 2.666, 12.295], [9.77, 0.587, 6.639], [8.949, 3.497, 20.693], [1.956, 8.748, 20.7], [7.2, 10.162, 21.179], [3.7, 1.102, 22.707], [0.248, 4.727, 19.098], [3.874, 0.494, 17.402], [1.949, 3.692, 18.503], [5.451, 2.249, 22.281], [2.592, 9.404, 13.29], [8.359, 10.01, 12.902], [3.705, 8.793, 22.658], [0.015, 0.599, 17.467], [8.383, 7.243, 16.66], [1.953, 6.026, 20.891], [7.202, 6.353, 22.703], [9.025, 4.879, 17.018], [7.201, 4.912, 21.177], [1.952, 3.498, 20.696], [0.061, 7.464, 18.354], [5.455, 3.495, 20.694], [3.701, 10.161, 21.182], [5.598, 7.213, 16.64], [8.951, 8.746, 20.697], [7.22, 5.545, 16.122], [0.203, 6.353, 22.705], [5.45, 0.775, 20.893], [7.202, 1.103, 22.703], [3.764, 4.748, 18.954], [10.468, 6.622, 16.38], [8.613, 1.77, 17.644], [8.951, 2.25, 22.278], [3.703, 3.544, 22.652], [3.699, 7.372, 18.522], [1.954, 7.497, 22.283], [1.952, 0.776, 20.892], [0.201, 1.104, 22.705], [3.704, 6.351, 22.703], [1.919, 10.169, 17.364], [7.217, 9.902, 18.988], [2.205, 4.625, 16.756], [0.202, 10.163, 21.181], [3.702, 4.912, 21.177], [8.737, 8.39, 18.669], [10.1, 8.222, 15.21], [5.354, 3.439, 18.514], [3.702, 6.024, 16.899], [5.54, 4.644, 16.906], [3.847, 9.869, 19.058], [2.377, 1.526, 13.94], [5.452, 7.498, 22.279], [1.952, 2.249, 22.281], [0.201, 8.794, 22.656], [5.518, 8.336, 18.66], [5.576, 9.648, 17.036], [7.198, 4.155, 19.003], [8.952, 0.773, 20.89], [1.873, 8.477, 18.479], [5.45, 8.747, 20.694], [7.249, 0.511, 16.875], [7.141, 7.265, 19.0], [5.452, 6.024, 20.888], [8.94, 9.73, 17.015], [7.199, 8.795, 22.653], [0.46, 2.336, 18.315], [7.202, 3.546, 22.655], [5.744, 1.689, 17.546], [0.199, 3.545, 22.652], [0.202, 4.913, 21.178], [8.952, 7.498, 22.282], [8.953, 6.025, 20.891], [0.105, 9.875, 19.111], [9.12, 3.581, 18.515], [7.544, 10.27, 14.164], [0.316, 3.171, 13.978], [0.212, 8.529, 13.151], [9.687, 4.147, 14.559], [7.459, 1.171, 14.88], [7.888, 2.481, 14.078], [1.91, 6.95, 13.002], [1.937, 4.925, 14.025], [7.239, 9.16, 15.216], [8.686, 8.579, 15.801], [8.162, 3.851, 14.725], [8.719, 3.35, 11.332], [6.019, 8.549, 15.982], [1.986, 7.248, 16.693], [10.404, 5.491, 14.772], [3.404, 2.266, 18.216]]}, "structure_after_r2SCAN": {"cell_angstrom": [10.5, 10.5, 28.0], "elements": "O O O O O O Si O Si Si Si O O O O O Si Si Si O O O O O O Si Si Si O O O Si O O O O Si O O O O Si O O O O Si Si O O Si Si O O Si O O O O O Si Si Si Si O O O Si O O O Si O O Hf O O Hf Hf Hf O O O Hf O O O O Hf O O O Hf O O Hf O O O O Hf O Hf O O Hf O O O O O O Hf Hf Hf O Hf Hf O O O Hf Hf O Hf O O O Hf O Hf O O O O O O O O Hf Hf O O Hf Be O Ca Be O Be O Ca O Be O Be Be O O O", "tags": "0100011001001011101011011001110111101000011011110111000011000001101010102222111211211221221221212221112212222111221111111222111212112121212222111111111111111111", "positions_angstrom": [[2.609, 7.785, 8.33], [4.122, 5.483, 14.633], [5.663, 5.964, 8.547], [4.306, 8.141, 6.382], [8.296, 1.01, 6.218], [4.732, 0.316, 12.942], [9.294, 0.498, 12.151], [8.242, 5.737, 7.542], [5.286, 4.387, 8.481], [3.168, 7.807, 12.499], [10.488, 8.053, 6.496], [6.395, 3.799, 7.471], [0.268, 0.408, 12.867], [2.153, 3.563, 5.762], [5.36, 3.773, 9.966], [1.444, 9.766, 9.403], [2.74, 2.316, 9.927], [8.825, 5.439, 6.056], [1.91, 8.271, 9.727], [3.838, 4.085, 7.819], [3.807, 1.608, 8.862], [6.713, 5.972, 14.182], [0.274, 1.742, 6.052], [7.637, 4.211, 11.285], [5.557, 0.628, 10.54], [6.728, 1.001, 6.549], [0.624, 3.317, 6.296], [3.449, 0.017, 13.88], [8.274, 7.069, 9.556], [9.679, 0.146, 10.633], [6.477, 1.127, 8.177], [5.144, 0.654, 8.991], [4.683, 7.477, 13.009], [9.973, 3.239, 10.405], [3.432, 2.025, 11.365], [6.797, 8.0, 7.566], [0.521, 3.986, 9.46], [1.538, 8.068, 5.978], [9.853, 0.628, 8.246], [2.889, 5.972, 6.307], [6.051, 10.086, 6.125], [5.23, 6.013, 13.552], [1.311, 1.615, 9.729], [4.785, 4.361, 5.402], [0.401, 0.745, 15.417], [2.124, 3.846, 9.952], [0.864, 1.385, 14.04], [0.307, 0.396, 9.511], [9.567, 6.902, 5.758], [0.032, 5.529, 9.46], [4.879, 1.397, 11.78], [9.924, 6.99, 9.416], [9.976, 4.324, 5.726], [4.895, 9.647, 8.446], [7.15, 6.618, 8.359], [6.222, 2.207, 5.565], [4.014, -0.183, 15.332], [3.039, 8.149, 10.89], [7.487, 4.775, 5.293], [0.604, 3.731, 7.85], [3.409, 4.463, 6.285], [5.507, 8.925, 7.128], [6.265, 3.812, 5.851], [6.084, 3.984, 11.441], [5.203, 5.104, 12.2], [0.049, 7.833, 8.148], [8.605, 1.961, 12.418], [2.859, 7.511, 6.746], [0.468, 7.722, 10.503], [9.984, 9.557, 6.147], [5.821, 2.6, 12.286], [9.77, 0.587, 6.639], [9.168, 3.086, 20.498], [2.175, 8.337, 20.504], [7.418, 9.751, 20.983], [3.918, 0.691, 22.512], [0.464, 4.37, 18.906], [4.087, 0.169, 17.273], [2.157, 3.352, 18.304], [5.67, 1.838, 22.086], [2.674, 9.216, 13.249], [8.459, 9.784, 12.78], [3.924, 8.382, 22.463], [0.219, 0.249, 17.303], [8.581, 6.931, 16.46], [2.171, 5.615, 20.695], [7.421, 5.942, 22.507], [9.236, 4.561, 16.822], [7.42, 4.501, 20.981], [2.171, 3.088, 20.5], [0.265, 7.1, 18.163], [5.673, 3.084, 20.499], [3.92, 9.75, 20.986], [5.81, 6.882, 16.466], [9.17, 8.335, 20.501], [7.399, 5.238, 15.924], [0.422, 5.942, 22.509], [5.669, 0.364, 20.697], [7.42, 0.692, 22.507], [3.969, 4.4, 18.766], [10.657, 6.336, 16.17], [8.816, 1.424, 17.501], [9.169, 1.839, 22.082], [3.922, 3.133, 22.457], [3.896, 7.015, 18.33], [2.172, 7.086, 22.087], [2.171, 0.365, 20.696], [0.42, 0.693, 22.51], [3.922, 5.94, 22.508], [2.124, 9.839, 17.188], [7.416, 9.517, 18.796], [2.413, 4.279, 16.545], [0.42, 9.752, 20.985], [3.921, 4.501, 20.981], [8.944, 8.01, 18.476], [10.287, 7.952, 15.04], [5.566, 3.111, 18.318], [3.891, 5.686, 16.723], [5.737, 4.3, 16.694], [4.039, 9.486, 18.88], [2.475, 1.319, 13.866], [5.671, 7.087, 22.083], [2.17, 1.838, 22.085], [0.42, 8.383, 22.46], [5.724, 7.965, 18.466], [5.756, 9.31, 16.862], [7.412, 3.816, 18.809], [9.17, 0.362, 20.695], [2.08, 8.133, 18.279], [5.669, 8.336, 20.498], [7.448, 0.172, 16.751], [7.346, 6.886, 18.786], [5.671, 5.613, 20.692], [9.137, 9.395, 16.852], [7.418, 8.384, 22.457], [0.678, 2.005, 18.08], [7.42, 3.135, 22.459], [5.955, 1.336, 17.439], [0.417, 3.134, 22.456], [0.42, 4.502, 20.982], [9.171, 7.087, 22.086], [9.171, 5.614, 20.695], [0.323, 9.493, 18.919], [9.333, 3.249, 18.309], [7.667, 10.016, 14.052], [0.403, 2.906, 13.874], [0.298, 8.308, 12.985], [9.807, 3.897, 14.43], [7.584, 0.914, 14.766], [7.969, 2.234, 13.971], [2.056, 6.738, 12.892], [2.089, 4.646, 13.829], [7.431, 8.864, 15.061], [8.873, 8.284, 15.637], [8.263, 3.622, 14.587], [8.774, 3.207, 11.315], [6.216, 8.23, 15.813], [2.18, 6.924, 16.5], [10.545, 5.238, 14.548], [3.617, 1.941, 18.038]]}, "run_times": ["melt and quench of 2 cells with the learned potential PET-MAD, 64 runs (160 atoms): 3,147 to 11,234 s each on 4 vCPUs (AMD EPYC, Intel Xeon).", "r²SCAN relaxation, 128 runs (160 atoms): 100 to 1,109 s each on 16 vCPUs (AMD EPYC, Intel Xeon).", "HSE06 single point, 4 runs (160 atoms): 388 to 697 s each on 16 vCPUs (AMD EPYC, Intel Xeon)."]}